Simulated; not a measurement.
{"formula": "Gd2SbI2", "space_group": "P-3m1", "property": "magnetic ground state among collinear orders", "method": {"name": "r²SCAN+rVV10", "program": "dft", "known_error": "On compounds whose moments are Gd's in our tests, it told rightly whether a magnet has a net moment or is an antiferromagnet in 74 of 88, and gave a net moment to 14 of the 68 antiferromagnets. Its competing phases and elements may have used any of our builds. Put on one zero, their energies agreed within 0.13 meV per atom in nine of ten, but about one magnetic run in fifty ended in another state."}, "notes": ["The moments are spins alone, and a site's is that within a sphere whose radius is about 0.4 of its atom's shortest bond.", "The values with spin–orbit coupling rest on a further run, with no atom moved and the spins started along c. All the others leave it out.", "Without a U, r²SCAN+rVV10 can turn an insulating oxide or halide with moments into a metal."], "caution": "Some of these results are doubtful; see the notes after them.", "values": {"magnetic_order": "antiferromagnetic", "kind_of_order_is_decided_in_this_method": true, "net_moment_μB_per_formula_unit": 0.0, "site_moments_μB": {"Gd": [7.1, -7.1]}, "with_spin_orbit": {"sizes_of_spin_moments_μB": {"Gd": 7.08}}, "without_it_on_the_same_k_points": {"sizes_of_spin_moments_μB": {"Gd": 7.1}}, "list_of_orders": [{"order": "spins opposed in all of the Gd–Gd pairs at 4.24 Å and none at 7.75 Å", "energy_meV_per_magnetic_atom": -16.1}, {"order": "the ground state's order (spins opposed in all of the Gd–Gd pairs at 4.24 Å and all at 7.75 Å)", "energy_meV_per_magnetic_atom": -16.0}, {"order": "spins opposed in 1/3 of the Gd–Gd pairs at 4.24 Å and 2/3 at 7.75 Å", "energy_meV_per_magnetic_atom": -13.0}, {"order": "spins opposed in 1/3 of the Gd–Gd pairs at 4.24 Å and 1/3 at 7.75 Å", "energy_meV_per_magnetic_atom": -13.0}, {"order": "parallel spins", "energy_meV_per_magnetic_atom": 0}]}, "structure": {"cell": {"a": 4.344, "c": 10.757}, "sites": [["Gd", "2d", "1/3", "2/3", 0.1597], ["Sb", "1a", 0, 0, 0], ["I", "2d", "1/3", "2/3", 0.659]], "relaxed_in": "r²SCAN+rVV10", "starting_structure": "a calculated one from the Alexandria database"}, "ground_state": {"method": "r²SCAN+rVV10", "program": "dft", "energy_above_hull_meV_per_atom": 0}, "notes_on_the_results": {"notes": ["By their coarse meshes of k-points, the list's energies can be several meV off.", "Spins are opposed in all of the Gd–Gd pairs at 4.25 Å and in none at 4.34 Å. The spins form alternating (001) layers, 3.4 to 7.3 Å apart.", "This is the lowest state found from eight collinear starts. The list's distances and energies, per Gd, are from rougher runs with fewer k-points, on the structure relaxed from parallel spins. With the two compared states relaxed and with the full k-points, this state lies 11.8 meV per Gd below parallel spins. The order that is lowest in the list has no final run to set against this one, so the pattern of the opposed spins is in doubt. The list leaves out further states, from −11.2 up.", "r²SCAN+rVV10 can choose the wrong magnetic order in a metal."]}}